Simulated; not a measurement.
{"formula": "Mn2NiGaC", "space_group": "P4/mmm", "property": "magnetic ground state among collinear orders", "method": {"name": "r²SCAN", "program": "dft", "known_error": "On metals of V to Ni other than oxides and halides in our tests, it told rightly whether a magnet has a net moment or is an antiferromagnet in 82 of 96, made strong magnets' net moments 14% too large on average, and gave moments to 13 of 22 that have no magnetic order. Its competing phases and elements may have used any of our builds. Put on one zero, their energies agreed within 0.13 meV per atom in nine of ten, but about one magnetic run in fifty ended in another state."}, "notes": ["The moments are spins alone, and a site's is that within a sphere whose radius is about 0.4 of its atom's shortest bond.", "Plain r²SCAN's moments in the antiferromagnetic metals that we tested were about right where the measured ones are large, but 1 to 2 μB too high where those are about 2 μB or less. Plain r²SCAN also gives moments, small or large, to many metals that have no magnetic order."], "caution": "Some of these results are doubtful; see the notes after them.", "values": {"magnetic_order": "antiferromagnetic", "kind_of_order_is_decided_in_this_method": true, "net_moment_μB_per_formula_unit": 0.0, "site_moments_μB": {"Mn": [2.73, -2.73], "C": [0.19, -0.19, 0.0]}, "list_of_orders": [{"order": "spins opposed in none of the Mn–Mn pairs at 2.79 Å, all at 3.79 Å, none of the other Mn–Mn pairs at 3.95 Å and none of the bridged Mn–Mn pairs at 3.95 Å", "energy_meV_per_magnetic_atom": -47}, {"order": "the ground state's order (spins opposed in half of the Mn–Mn pairs at 2.79 Å, all at 3.79 Å, all of the other Mn–Mn pairs at 3.95 Å and none of the bridged Mn–Mn pairs at 3.95 Å)", "energy_meV_per_magnetic_atom": -44}, {"order": "spins opposed in half of the Mn–Mn pairs at 2.79 Å, none at 3.79 Å, none of the other Mn–Mn pairs at 3.95 Å and all of the bridged Mn–Mn pairs at 3.95 Å", "energy_meV_per_magnetic_atom": -29}, {"order": "parallel spins", "energy_meV_per_magnetic_atom": 0}, {"order": "spins opposed in all of the Mn–Mn pairs at 2.79 Å, none at 3.79 Å, none of the other Mn–Mn pairs at 3.95 Å and none of the bridged Mn–Mn pairs at 3.95 Å", "energy_meV_per_magnetic_atom": 95}]}, "structure": {"cell": {"a": 3.927, "c": 3.778}, "sites": [["Mn", "2e", 0, 0.5, 0.5], ["Ni", "1a", 0, 0, 0], ["Ga", "1c", 0.5, 0.5, 0], ["C", "1b", 0, 0, 0.5]], "relaxed_in": "r²SCAN", "starting_structure": "a calculated one from the Alexandria database"}, "ground_state": {"method": "r²SCAN", "program": "dft", "energy_above_hull_meV_per_atom": 114}, "notes_on_the_results": {"notes": ["By their coarse meshes of k-points, the list's energies can be several meV off.", "Spins are opposed in half of the Mn–Mn pairs at 2.78 Å and in all at 3.78 Å.", "This is the lowest state found from nine collinear starts. The list's distances and energies, per Mn, are from rougher runs with fewer k-points, on the structure relaxed from parallel spins. With the two compared states relaxed and with the full k-points, this state lies 47 meV per Mn below parallel spins. The order that is lowest in the list ends 0.9 meV per Mn above this one. The list leaves out further states, from +31 up."]}}